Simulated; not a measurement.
{"formula": "Sr3WN4", "space_group": "Pmn2_1", "property": "spin–orbit splittings at the band edges", "method": {"name": "r²SCAN with spin–orbit coupling", "program": "dft", "known_error": "In our tests on 11 semiconductors with no atom heavier than tellurium, r²SCAN's split-off energies were typically 5% under the measured ones (in Carrier and Wei, arXiv:cond-mat/0403409), while its gaps are usually too narrow, and its spin splittings have had only one test against measurement (Sakano et al., arXiv:1205.3005)."}, "notes": ["The bands, and so the gap, were made self-consistent with spin–orbit coupling, with no atom moved.", "Coordinates of k are in the reciprocal axes of the conventional cell.", "The remaining notes are on the crystal's structure and ground state.", "The gap in r²SCAN is typically 20 to 30% too narrow, by our tests."], "caution": "The crystal's structure or ground state is in some doubt; see the notes after the results.", "values": {"r²SCAN_gap_without_the_coupling_eV": 2.47, "r²SCAN_gap_with_the_coupling_eV": 2.47, "valence_top_at": "zone-boundary point k = (0, 0.5, 0)", "conduction_bottom_at": "Γ", "valence_spin_splitting_meV": 0, "valence_spin_splitting_coefficient_α_eV_Å": "under 0.05", "conduction_spin_splitting_meV": 0, "conduction_spin_splitting_coefficient_α_eV_Å": "under 0.05"}, "structure": {"cell": {"a": 7.922, "b": 6.885, "c": 5.69}, "sites": [["Sr", "2a", 0, 0.1437, 0], ["Sr", "4b", 0.2433, 0.3255, 0.4989], ["W", "2a", 0, 0.821, 0.4662], ["N", "2a", 0, 0.0878, 0.5459], ["N", "2a", 0, 0.8161, 0.142], ["N", "4b", 0.2023, 0.692, 0.5525]], "relaxed_in": "r²SCAN", "starting_structure": "a calculated one from the Open Quantum Materials Database"}, "ground_state": {"method": "r²SCAN", "program": "dft", "energy_above_hull_meV_per_atom": 49, "magnetic_order": "none"}, "notes_on_the_results": {"notes": ["Without the coupling, neither edge is a threefold level that lies clear of the other bands, so no split-off energy is given.", "Spins at the valence edge: the band's two branches lie within 1 meV of each other. Near the zone-boundary point k = (0, 0.5, 0) they have no splitting that is linear in k, or one with a coefficient under 0.05 eV Å. The fit gives about 0.009, which is too small to be resolved here.", "Spins at the conduction edge: the band's two branches lie within 1 meV of each other. Near Γ they have no splitting that is linear in k, or one with a coefficient under 0.05 eV Å. The fit gives about 0.006, which is too small to be resolved here.", "The remaining notes are on the crystal's structure and ground state.", "The crystal lies 49 meV per atom above another structure of this formula, one built by analogy with a form of Sr₃MoN₄, in space group C2/c."]}, "run_times": {"this_property": ["r²SCAN+SOC single point with band energies (16 atoms, 36 k-points, with a search for the band edges over many further k-points): 79 s on 16 vCPUs (AMD EPYC)."]}}